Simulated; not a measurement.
{"formula": "K3TlCr2O8", "space_group": "P-3m1", "property": "orbital make-up of the electronic states", "method": {"name": "r²SCAN, with Löwdin's projections of the states", "program": "our DFT code", "known_error": "In our tests on 61 crystals, our DFT code and VASP agreed within 0.05 eV on a centre and 1 point on a share nine times in ten, but another choice of orbitals often changes a share by 10 to 60% of itself, and typically moves a centre by 0.1 eV, or by 0.3 for an early metal's d and 0.7 for a metal's p."}, "notes": ["Our DFT code projects the states on free atoms' orbitals, made orthogonal by Löwdin's method, and our own script averages over energy, so counts and shares are approximate.", "A shell's centre is the mean energy of the middle 80% of its filled states, over all its element's atoms, and its marks are the means around their 10% and 90% points. Its count includes its share of the bonds, so a formally empty shell has one too.", "What a shell has below the lowest energy that is counted, as in the 2s bands of N, O and F, is left out, so its count can be short.", "Energies are from the valence-band top, and states are counted down to −12 eV, or −17 for K 3p and Tl 6s. A shell may have gaps between its marks, so its centre is a mean and needn't be a level. Weight in a distant band can pull a mark far out, and the centre too.", "The shares of the highest filled and the lowest empty state are means over any states that are degenerate with them. Those within 0.3 eV can differ, since a flatter band nearby can outweigh that state.", "The rest of the states lies in shells that aren't named, such as most elements' outer s, or in no orbital, as between the atoms. Most metals' empty p shells aren't projected on, so their neighbours' counts and shares take in part of that weight.", "These states are calculated without spin–orbit coupling, which would split Tl 6p.", "The remaining notes are on the crystal's structure and ground state.", "In a chromate or an alkali metal's vanadate, the gap in r²SCAN can be too wide, as four were by 15 to 23% in our tests."], "structure": {"cell": {"a": 5.933, "c": 8.213}, "sites": [["K", "1a", 0, 0, 0], ["K", "2d", "1/3", "2/3", 0.3072], ["Tl", "1b", 0, 0, 0.5], ["Cr", "2d", "1/3", "2/3", 0.8003], ["O", "2d", "1/3", "2/3", 0.9976], ["O", "6i", 0.1824, 0.8176, 0.7316]], "relaxed_in": "r²SCAN", "starting_structure": "a calculated one from the Alexandria database"}, "values": {"filled_shells": {"K 3p": {"electrons_per_atom": 6.0, "centre_eV": -11.97, "lower_mark_eV": -12.2, "upper_mark_eV": -11.5}, "Tl 6s": {"electrons_per_atom": 1.8, "centre_eV": -2.63, "lower_mark_eV": -5.2, "upper_mark_eV": -0.1}, "Tl 6p": {"electrons_per_atom": 0.5, "centre_eV": -3.34, "lower_mark_eV": -4.3, "upper_mark_eV": -1.3}, "Cr 3d": {"electrons_per_atom": 3.9, "centre_eV": -3.85, "lower_mark_eV": -4.3, "upper_mark_eV": -3.4}, "O 2p": {"electrons_per_atom": 4.8, "centre_eV": -2.28, "lower_mark_eV": -4.1, "upper_mark_eV": -0.8}}, "shares_within_0.3_eV_of_the_valence_band_top_percent": {"O 2p": 53, "Tl 6s": 32, "Cr 3d": 7, "the rest": 8}, "shares_within_0.3_eV_of_the_conduction_band_bottom_percent": {"Cr 3d": 51, "O 2p": 36, "Tl 6p": 5, "the rest": 8}, "shares_of_the_highest_filled_state_percent": {"O 2p": 57, "Tl 6s": 31, "Cr 3d": 7, "the rest": 6}, "shares_of_the_lowest_empty_state_percent": {"Cr 3d": 50, "O 2p": 29, "Tl 6p": 9, "the rest": 12}}, "ground_state": {"method": "r²SCAN", "program": "our DFT code", "energy_above_hull_meV_per_atom": 44, "magnetic_order": "none"}, "notes_on_the_results": {"notes": ["The highest energy at which K 3p holds most of the states is −11.45 eV, and the next band begins 1.95 eV above that."]}, "run_times": {"this_property": ["Our DFT code, r²SCAN single point with density of states (14 atoms, 75 k-points, 847-point k-mesh for the density of states): 10 s on 16 vCPUs (Intel Xeon)."]}}